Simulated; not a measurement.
{"formula": "PbTiS3", "space_group": "Pnma", "property": "electric field gradients and quadrupole couplings", "method": {"name": "r²SCAN", "program": "dft", "known_error": "In our tests on 74 crystals, 83 quadrupole couplings of various elements lay typically 10% from the measured ones, and within 25% four times in five, though small ones can be far off."}, "notes": ["The gradients are for atoms at rest. Vzz is the tensor's principal value of largest size. A coupling is the size of eQVzz/h, for the isotope's tabulated quadrupole moment Q (Stone, IAEA, INDC(NDS)-0833, 2021). A site's number counts its element's sites in the structure's order.", "Spin–orbit coupling is left out, which can move the gradients at and beside Pb. In our tests it moved some heavy elements' by next to nothing, and Bi's in Bi₂Se₃ by over half.", "We haven't compared a gradient at Pb with measurement, so the known error doesn't cover it."], "caution": "Some of these results are doubtful; see the notes after them.", "structure": {"cell": {"a": 8.857, "b": 3.634, "c": 13.735}, "sites": [["Pb", "4c", 0.0185, 0.25, 0.173], ["Ti", "4c", 0.1608, 0.25, 0.5492], ["S", "4c", 0.0125, 0.25, 0.3987], ["S", "4c", 0.1778, 0.25, 0.9909], ["S", "4c", 0.2594, 0.25, 0.7108]], "relaxed_in": "r²SCAN", "starting_structure": "a calculated one from the Alexandria database"}, "values": {"sites": {"Pb": {"Vzz_1e21_V_per_m2": -16.0, "asymmetry": 0.85}, "Ti": {"Vzz_1e21_V_per_m2": -2.16, "asymmetry": 0.13, "Vzz_axis": "towards a neighbouring S", "isotope": "49Ti", "quadrupole_coupling_size_MHz": 12.9, "highest_NQR_line_MHz": 2.75}, "S1": {"Vzz_1e21_V_per_m2": 1.27, "asymmetry": 1.0, "isotope": "33S", "quadrupole_coupling_size_MHz": 2.13, "highest_NQR_line_MHz": 1.23}, "S2": {"Vzz_1e21_V_per_m2": 1.76, "asymmetry": 0.81, "isotope": "33S", "quadrupole_coupling_size_MHz": 2.95, "highest_NQR_line_MHz": 1.63}, "S3": {"Vzz_1e21_V_per_m2": 4.9, "asymmetry": 0.89, "isotope": "33S", "quadrupole_coupling_size_MHz": 8.23, "highest_NQR_line_MHz": 4.63}}}, "ground_state": {"method": "r²SCAN", "program": "dft", "energy_above_hull_meV_per_atom": 14, "magnetic_order": "none"}, "notes_on_the_results": {"notes": ["Among the atoms of Ti, Vzz lies along 2 different directions.", "Where the asymmetry is near 1, Vzz's sign and axis say little.", "The remaining notes are on the crystal's structure and ground state.", "Spin–orbit coupling narrows the gap in r²SCAN little, if at all. In our tests on such compounds of Pb, Bi or Po, that gap was typically 20 to 30% narrower than HSE06's, which may itself be too wide."]}, "run_times": {"this_property": ["r²SCAN single point with electric field gradients (20 atoms, 84 k-points): 21 s on 4 vCPUs (Intel Xeon)."]}}